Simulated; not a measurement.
{"formula": "TmRu4B4", "space_group": "I4_1/acd", "property": "electric field gradients and quadrupole couplings", "method": {"name": "r²SCAN", "program": "our DFT code", "known_error": "In our tests on 74 crystals, 83 quadrupole couplings of various elements lay typically 10% from the measured ones, and within 25% four times in five, though small ones can be far off."}, "notes": ["The gradients are for atoms at rest. Vzz is the tensor's principal value of largest size. A coupling is the size of eQVzz/h, for the isotope's tabulated quadrupole moment Q (Stone, IAEA, INDC(NDS)-0833, 2021).", "In our tests on five metals of lanthanides with 4f in the core, each relaxed in both codes, our DFT code's and VASP's gradients at atoms other than the lanthanide and Pt differed by up to a quarter, and small ones and their asymmetries by more.", "Any hyperfine field from the 4f moments of Tm is left out.", "The remaining notes are on the crystal's structure and ground state.", "Tm is calculated as trivalent, with its 4f electrons held in the core, so their moment and levels are left out. Its PAW file is pslibrary's, regenerated with an added f projector that was set by agreement with VASP."], "caution": "Some of these results are doubtful; see the notes after them.", "values": {"sites": {"Tm": {"Vzz_1e21_V_per_m2": null}, "Ru": {"Vzz_1e21_V_per_m2": -5.73, "asymmetry": 0.85, "isotope": "101Ru", "quadrupole_coupling_size_MHz": 63.7, "highest_NQR_line_MHz": 17.3}, "B": {"Vzz_1e21_V_per_m2": 0.43, "asymmetry": 0.85, "Vzz_axis": "at 64° to its shortest bond (to B)", "isotope": "11B", "quadrupole_coupling_size_MHz": 0.426, "highest_NQR_line_MHz": 0.237}}}, "structure": {"origin_choice": 2, "cell": {"a": 7.414, "c": 14.953}, "sites": [["Tm", "8b", 0, 0.25, 0.125], ["Ru", "32g", 0.1151, 0.1004, 0.4366], ["B", "32g", 0.1398, 0.0824, 0.2937]], "relaxed_in": "r²SCAN", "starting_structure": "a calculated one from the Materials Project"}, "ground_state": {"method": "r²SCAN", "program": "our DFT code", "energy_above_hull_meV_per_atom": 0, "magnetic_order_without_4f_moments": "none"}, "notes_on_the_results": {"notes": ["In 10²¹ V/m², Vzz comes out as −9.1 (asymmetry 0.05) at Tm. That isn't given as a value, since the 4f electrons are frozen as a round shell, which leaves out their own gradient.", "By Löwdin's projections, B's p orbital along the axis of Vzz holds 0.83 electrons, and the two across it 0.86 each on average. These counts move charge from anions to cations, so they compare only between sites with like neighbours, and to about 0.03 electron. In our tests an imbalance of under 0.2 electron followed the gradient poorly.", "At Ru, a coarser mesh of k-points may change the gradient by up to a quarter, or by 0.04 × 10²¹ V/m² where it is small.", "Where the asymmetry is near 1, Vzz's sign and axis say little.", "The remaining notes are on the crystal's structure and ground state.", "Learned potentials relaxed some other structures of this formula and put them higher, and DFT didn't calculate them, so one may still be lower."]}, "run_times": {"this_property": ["Our DFT code, r²SCAN single point with electric field gradients, 2 runs (36 atoms): 14 s (147 k-points) and 21 s (245 k-points) on 16 vCPUs (AMD EPYC).", "Our DFT code, r²SCAN single point (36 atoms, 245 k-points): 18 s on 16 vCPUs (AMD EPYC).", "Together these used 14 vCPU-minutes."]}}